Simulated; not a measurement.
{"formula": "K2PbHgO4", "space_group": "P2/m", "property": "effective masses", "method": {"name": "r²SCAN without spin–orbit coupling or phonons, as the bare bands' conductivity masses, averaged over each edge's carriers at 300 K", "program": "The DFT code and BoltzTraP2 26.3.1"}, "notes": ["A carrier's mass is the harmonic mean over directions.", "The distance to the next band is the least at one k-point, among the states within 0.1 eV of the edge.", "Spin–orbit coupling on its heavy atoms can change the masses markedly.", "Coordinates of k are in the reciprocal axes of the conventional cell."], "caution": "Some of these results are doubtful; see the notes after them.", "values": {"electron_mass_mₑ": 0.37, "electron_masses_by_direction_mₑ": {"along b": 0.33, "along a": 0.36, "normal to the ab plane": 0.44}, "electron_density_of_states_mass_mₑ": 0.36, "effective_density_of_conduction_states_at_300_K_per_cm3": 5.5e+18, "conduction_bottom_at": "Γ", "distance_to_the_next_conduction_band_eV": 2.73, "hole_mass_mₑ": 1.8, "hole_masses_by_direction_mₑ": {"along b": 0.8, "at 11° from [101]": 3.2, "at 8° from [10−1]": 12}, "hole_density_of_states_mass_mₑ": 2.6, "effective_density_of_valence_states_at_300_K_per_cm3": 1.1e+20, "valence_top_at": "zone-boundary point k = (0, 0, 0.5)", "distance_to_the_next_valence_band_eV": 0.35}, "structure": {"cell": {"a": 6.113, "b": 3.423, "c": 6.447, "beta": 109.51}, "sites": [["K", "1a", 0, 0, 0], ["K", "1e", 0.5, 0.5, 0], ["Pb", "1f", 0, 0.5, 0.5], ["Hg", "1g", 0.5, 0, 0.5], ["O", "2m", 0.2089, 0, 0.7026], ["O", "2n", 0.2398, 0.5, 0.3144]], "relaxed_in": "r²SCAN", "starting_structure": "a calculated one from the Alexandria database"}, "ground_state": {"method": "r²SCAN", "program": "dft", "energy_above_hull_meV_per_atom": 22, "magnetic_order": "none"}, "notes_on_the_results": {"notes": ["The gap of these bands, 0.51 eV, is well under HSE06's with spin–orbit coupling, 1.33, so their edges may be other states than the real ones, or have other shapes.", "The remaining notes are on the crystal's structure and ground state.", "At its size, the gap in r²SCAN is typically 20 to 40% too narrow, by our tests, and can be under half the real one."], "on_the_method": {"known_error": "These bands' gap is far from HSE06's, which our tests don't cover, and a light band's mass can then be off by a factor of two or more."}}, "run_times": {"this_property": ["r²SCAN single point with band energies (8 atoms, 168 k-points, bands at 120 k-points): 12 s on 4 vCPUs (Intel Xeon).", "r²SCAN single point with band energies, 4 runs (8 atoms, 168 k-points): from 6 s (bands at 262 k-points) to 13 s (bands at 320 k-points) on 16 vCPUs (Intel Xeon), summing to 43 s.", "BoltzTraP2, band interpolation and Boltzmann transport (8 atoms, 3 bands, 640 irreducible k-points): 9 s on 4 vCPUs (AMD EPYC).", "Together these used 13 vCPU-minutes."]}}